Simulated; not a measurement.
{"guest": "Ga", "face": "Ru(10-10)", "about": "Ga in place of Ru, from the face inwards. That bears on whether it gathers at the face of a growing film of Ru, or is buried in it.", "method": "Plane-wave PAW DFT in VASP 6.6.1, with its usual datasets at 450 eV. rev-vdW-DF2 made the structures, from the proposals of the learned potential PET-MAD. RPBE, BEEF-vdW and r²SCAN+rVV10 are single points on those, with all lengths scaled to each one's own lattice. The face is an ideal one, in a small cell with no other defect, and energies are electronic unless they say otherwise. The slab is Ru60, 10.0 Å thick with its lowest 18 atoms held, in a cell of 0.69 nm² by 23.7 Å. Its k-mesh is 3×3 for structures and 4×4 shifted for energies, which are extrapolated from a Gaussian smearing of 0.2 eV, and have a dipole correction. The slab's runs have no spin, and each state was tested for a magnet from one start in rev-vdW-DF2. Against rev-vdW-DF2's, lengths are +0.9% in RPBE, +0.8% in BEEF-vdW, -0.3% in r²SCAN+rVV10. The guest is counted from GaH3 less 3/2 H2, in the gas, and the atom that it replaces from solid Ru.", "search": "One Ru atom was replaced in each of 4 of its planes. At each site, PET-MAD relaxed 32 starts up to 1.5 Å off the site, and DFT the lowest one or two that stayed within 2.4 Å of it and left the other atoms on theirs. Any structure in which whole planes of the film had slid was set aside, even if lower, since these values are for the unfaulted film. The guest may be lower between the atoms, on top of the face, or where a neighbour has filled the site, none of which is sought here, and nor is any barrier.", "known_errors": ["Our check against measurements, mostly quoted ones, had only lone atoms in pure metals, with no halogen and only two on a lattice site. It added the interstitials' zero-point energies. For the deepest H's energy against the enthalpy of solution in the bulk, in 14 cases (H), rev-vdW-DF2 was off by a mean 0.11 eV (24% of their mean size), and by 21% in the changes between them, which met our mark. The first figure is 42% in RPBE, 52% in BEEF-vdW and 23% in r²SCAN+rVV10. For the face's state against the deepest, beside the enthalpy of segregation, in 15 cases (C, S, Si and H), rev-vdW-DF2 was off by a mean 0.29 eV (23% of their mean size), and by 56% in the changes between them, which missed our mark. The first figure is 25% in RPBE, 25% in BEEF-vdW and 30% in r²SCAN+rVV10. Those on a lattice site were off by 0.70 eV (50%) and 0.75 eV (79%), against measurements that we had marked beforehand as weak.", "In random samples, the differences between a case's states and tops moved by a mean 0.01 eV (1% of their mean size) and at most 0.10 eV, in 174 cases, with two more k-points each way in rev-vdW-DF2. Lone atoms' formation energies then moved by a mean 0.01 eV (1% of their mean size) and at most 0.14 eV, in 171 cases. The Bader charges' grid wasn't tested.", "Our DFT code, a second code with its own datasets, differed on the energies between states and tops by a mean 0.02 eV (1% of their mean size) and at most 0.14 eV, in 122 cases, and in r²SCAN+rVV10 by a mean 0.02 eV (1% of their mean size) and at most 0.15 eV, in 122 cases. It didn't repeat the formation energies.", "On lattice sites, a larger slab moved those differences in rev-vdW-DF2 by a mean 0.11 eV (13% of their mean size) and at most 0.53 eV, in 18 cases, and the formation energies by a mean 0.09 eV (5% of their mean size) and at most 0.59 eV, in 20 cases.", "Between the atoms, a larger slab moved those differences in rev-vdW-DF2 by a mean 0.08 eV (4% of their mean size) and at most 0.37 eV, in 9 cases, and the formation energies by a mean 0.05 eV (4% of their mean size) and at most 0.20 eV, in 9 cases.", "With three times the starts, on the same potential, 1 of 119 states and 1 of 15 tops were new or over 0.05 eV lower."], "sites": [{"site_under_the_outermost_atoms_Å": 0.0, "the_guest_lies": "in the site", "formation_energy_eV": {"rev-vdW-DF2": -3.21, "RPBE": -2.73, "BEEF-vdW": -3.0, "r²SCAN+rVV10": -3.37, "range": "0.64 eV, 21% of their mean size", "signs": "agree"}, "energy_over_that_at_4.6_Å_eV": {"rev-vdW-DF2": -1.74, "RPBE": -1.57, "BEEF-vdW": -1.59, "r²SCAN+rVV10": -1.73, "range": "0.17 eV, 10% of their mean size", "signs": "agree"}, "in_rev-vdW-DF2": {"move_off_the_site_Å": 0.13, "height_over_the_clean_face's_outermost_atoms_Å": 0.13, "nearest_neighbours_Å": {"Ru": [2.65, 2.65, 2.65, 2.65, 2.77, 2.77, 2.77, 2.77]}, "bader_charge_e": 0.26, "largest_move_of_a_film_atom_Å": 0.06, "it_and_its_neighbours_Å": "Ga 0.00 0.00 0.13; Ru -1.33 -2.13 -0.68; Ru -1.33 2.13 -0.68; Ru 1.34 2.13 -0.68; Ru 1.34 -2.13 -0.68; Ru -1.35 0.00 -2.28; Ru 1.35 0.00 -2.28; Ru 2.77 0.00 0.02; Ru -2.77 0.00 0.02"}}, {"site_under_the_outermost_atoms_Å": 0.7, "the_guest_lies": "in the site", "formation_energy_eV": {"rev-vdW-DF2": -2.7, "RPBE": -2.33, "BEEF-vdW": -2.57, "r²SCAN+rVV10": -2.88, "range": "0.55 eV, 21% of their mean size", "signs": "agree"}, "energy_over_that_at_4.6_Å_eV": {"rev-vdW-DF2": -1.24, "RPBE": -1.16, "BEEF-vdW": -1.16, "r²SCAN+rVV10": -1.24, "range": "0.08 eV, 7% of their mean size", "signs": "agree"}, "in_rev-vdW-DF2": {"move_off_the_site_Å": 0.33, "height_over_the_clean_face's_outermost_atoms_Å": -0.35, "nearest_neighbours_Å": {"Ru": [2.61, 2.61, 2.61, 2.61, 2.74, 2.74, 2.83, 2.83, 2.99, 2.99]}, "bader_charge_e": 0.34, "largest_move_of_a_film_atom_Å": 0.06, "it_and_its_neighbours_Å": "Ga 0.00 0.00 -0.35; Ru 1.39 -2.18 -0.01; Ru -1.39 -2.18 -0.01; Ru 1.39 2.18 -0.01; Ru -1.39 2.18 -0.01; Ru 2.72 0.00 -0.68; Ru -2.72 0.00 -0.68; Ru 0.00 2.13 -2.21; Ru 0.00 -2.13 -2.21; Ru -1.36 0.00 -3.01; Ru 1.36 0.00 -3.01"}}, {"site_under_the_outermost_atoms_Å": 3.0, "the_guest_lies": "in the site", "formation_energy_eV": {"rev-vdW-DF2": -1.34, "RPBE": -1.06, "BEEF-vdW": -1.31, "r²SCAN+rVV10": -1.53, "range": "0.47 eV, 36% of their mean size", "signs": "agree"}, "energy_over_that_at_4.6_Å_eV": {"rev-vdW-DF2": 0.12, "RPBE": 0.11, "BEEF-vdW": 0.1, "r²SCAN+rVV10": 0.11, "range": "0.02 eV, 18% of their mean size", "signs": "agree"}, "in_rev-vdW-DF2": {"move_off_the_site_Å": 0.04, "height_over_the_clean_face's_outermost_atoms_Å": -3.04, "nearest_neighbours_Å": {"Ru": [2.67, 2.67, 2.67, 2.67, 2.67, 2.67, 2.7, 2.7, 2.74, 2.74, 2.74, 2.74]}, "bader_charge_e": 0.46, "largest_move_of_a_film_atom_Å": 0.04, "it_and_its_neighbours_Å": "Ga 0.00 0.00 -3.04; Ru 0.00 2.17 -4.60; Ru 0.00 -2.17 -4.60; Ru 1.35 -2.16 -2.23; Ru -1.35 -2.16 -2.23; Ru 1.35 2.16 -2.23; Ru -1.35 2.16 -2.23; Ru 1.37 0.00 -5.37; Ru -1.37 0.00 -5.37; Ru -1.34 0.00 -0.65; Ru 1.34 0.00 -0.65; Ru -2.74 0.00 -3.00; Ru 2.74 0.00 -3.00"}}, {"site_under_the_outermost_atoms_Å": 4.6, "the_guest_lies": "in the site", "formation_energy_eV": {"rev-vdW-DF2": -1.47, "RPBE": -1.17, "BEEF-vdW": -1.41, "r²SCAN+rVV10": -1.64, "range": "0.47 eV, 33% of their mean size", "signs": "agree"}, "in_rev-vdW-DF2": {"move_off_the_site_Å": 0.01, "height_over_the_clean_face's_outermost_atoms_Å": -4.6, "nearest_neighbours_Å": {"Ru": [2.67, 2.67, 2.67, 2.67, 2.7, 2.7, 2.73, 2.73, 2.75, 2.75, 2.75, 2.75]}, "bader_charge_e": 0.41, "largest_move_of_a_film_atom_Å": 0.04, "it_and_its_neighbours_Å": "Ga 0.00 0.00 -4.60; Ru 1.36 2.17 -5.36; Ru -1.36 -2.17 -5.36; Ru 1.36 -2.17 -5.36; Ru -1.36 2.17 -5.36; Ru 0.00 -2.16 -3.00; Ru 0.00 2.16 -3.00; Ru 1.35 0.00 -6.98; Ru -1.35 0.00 -6.98; Ru -1.37 0.00 -2.23; Ru 1.37 0.00 -2.22; Ru 2.75 0.00 -4.59; Ru -2.75 0.00 -4.59"}}], "run_times": ["rev-vdW-DF2 single points on a crystal at several volumes in VASP (2 atoms): 370 s on 16 vCPUs (AMD EPYC).", "RPBE single points on a crystal at several volumes in VASP (2 atoms): 45 s on 16 vCPUs (AMD EPYC).", "BEEF-vdW single points on a crystal at several volumes in VASP (2 atoms): 384 s on 16 vCPUs (AMD EPYC).", "r²SCAN+rVV10 single points on a crystal at several volumes in VASP (2 atoms): 132 s on 16 vCPUs (AMD EPYC).", "a search with the learned potential PET-MAD, 5 runs (60 atoms): 36 to 73 s each on 16 vCPUs (AMD EPYC).", "rev-vdW-DF2 relaxation of a slab in VASP, with the learned potential PET-MAD choosing the steps, 6 runs (60 atoms): 1,164 to 2,617 s each on 16 vCPUs (AMD EPYC, Intel Xeon).", "rev-vdW-DF2 single point on a slab in VASP, with Bader's charges by critic2, 5 runs (60 atoms): 804 to 1,452 s each on 16 vCPUs (AMD EPYC).", "RPBE, BEEF-vdW and r²SCAN+rVV10 single points on a slab in VASP, 5 runs (60 atoms): 3,705 to 6,000 s each on 16 vCPUs (AMD EPYC, Intel Xeon).", "rev-vdW-DF2 test for spin in VASP, 5 runs (60 atoms): 1,815 to 9,180 s each on 16 vCPUs (AMD EPYC, Intel Xeon).", "rev-vdW-DF2 relaxation of a molecule, and its single points in four functionals, in VASP, 2 runs (2 to 4 atoms): 132 to 321 s each on 16 vCPUs (AMD EPYC)."]}